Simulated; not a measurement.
{"formula": "La5Ge6", "space_group": "Cmmm", "property": "magnetic ground state among collinear orders", "method": {"name": "r²SCAN", "program": "dft", "known_error": "On metals with no moment on V to Ni or in an f shell in our tests, it told rightly whether a magnet has a net moment or is an antiferromagnet in 4 of 7, gave moments to 7 of 18 that have no magnetic order, and made weak magnets' moments several times too large. Its competing phases and elements may have used any of our builds. Put on one zero, their energies agreed within 0.13 meV per atom in nine of ten, but about one magnetic run in fifty ended in another state."}, "notes": ["The moments are spins alone, and a site's is that within a sphere whose radius is about 0.4 of its atom's shortest bond.", "A label such as La2 counts that element's sites, in the structure's order."], "caution": "Some of these results are doubtful; see the notes after them.", "values": {"magnetic_order": "antiferromagnetic", "kind_of_order_is_decided_in_this_method": true, "net_moment_μB_per_formula_unit": 0.0, "site_moments_μB": {"La2": [0.07, -0.07], "La3": [0.07, -0.07], "Ge1": [0.01, -0.01]}, "list_of_orders": [{"order": "the ground state's order (spins opposed in all of the La3–La3 pairs at 3.79 Å and all of the La2–La2 pairs at 6.81 Å)", "energy_meV_per_magnetic_atom": -4.6}, {"order": "spins opposed in all of the La3–La3 pairs at 3.79 Å and none of the La2–La2 pairs at 6.81 Å", "energy_meV_per_magnetic_atom": -4.5}, {"order": "spins opposed in none of the La3–La3 pairs at 3.79 Å and all of the La2–La2 pairs at 6.81 Å", "energy_meV_per_magnetic_atom": -0.4}, {"order": "parallel spins", "energy_meV_per_magnetic_atom": 0}]}, "structure": {"cell": {"a": 4.139, "b": 30.222, "c": 4.603}, "sites": [["La", "2a", 0, 0, 0], ["La", "4i", 0, 0.3874, 0], ["La", "4j", 0, 0.1974, 0.5], ["Ge", "4i", 0, 0.2784, 0], ["Ge", "4j", 0, 0.0938, 0.5], ["Ge", "4j", 0, 0.4587, 0.5]], "relaxed_in": "r²SCAN", "starting_structure": "a calculated one from the Alexandria database"}, "ground_state": {"method": "r²SCAN", "program": "dft", "energy_above_hull_meV_per_atom": 31}, "notes_on_the_results": {"notes": ["By their coarse meshes of k-points, the list's energies can be several meV off.", "Spins are opposed in all of the La3–La3 pairs at 3.79 Å and in none of the La2–La3 pairs at 4.02 Å. Each spin is spread over several atoms or lies between them. The spin density's absolute value adds up to 0.94 μB per formula unit, and the moments within atomic spheres, without their signs, to 0.30. The state that counts as parallel spins has a net moment of 0.70 μB per formula unit. DFT often gives a metal weak moments that the real one lacks, so this one's may not be real.", "This is the lowest state found from 17 collinear starts. The list's distances and energies, per magnetic atom, are from rougher runs with fewer k-points, on the structure relaxed from parallel spins. With the full k-points, and relaxed only where that promised a gain, this state lies 4.7 meV per magnetic atom below parallel spins. Relaxing this order promised next to no gain, so its structure is the one to which the parallel start relaxed. Most of the moment lies outside the spheres of the atoms that count as magnetic, so these energies aren't couplings between those atoms' spins. The list leaves out the starts that lost their opposed spins, or that were compared only on other k-points, and some higher states. The atoms that count as magnetic here are 4/5 of the La."]}}